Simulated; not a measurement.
{"formula": "Mg2ZnMoN4", "space_group": "I-42m", "property": "dielectric response", "method": {"name": "r²SCAN perturbation theory, at 0 K", "program": "dft", "known_error": "In our tests against measurements, in r²SCAN, electronic permittivities over 5, in transition metals' compounds, were typically 16% too high (12 crystals), and static ones under 20 in those compounds were 13% off (10, mostly measured at room temperature)."}, "notes": ["The indices and the reflectance, at normal incidence, hold well below the gap and above the vibrations, and the polarisability is by Clausius and Mossotti's relation. A single permittivity is a mean over directions, and the single index and the reflectance follow from the mean electronic permittivity. The principal indices are listed lowest first, and the birefringence is their spread.", "Tensors have x along a and y in the plane of a and b, and a Born tensor is that of the atom at its site's listed position, with a row for each direction of the field.", "The listed frequencies are harmonic, at Γ and transverse, with each degenerate set given once. Stability away from Γ wasn't calculated.", "The static permittivity is for a cell that keeps its shape, so it leaves out any part from a piezoelectric strain.", "The remaining notes are on the crystal's structure and ground state.", "The gap in r²SCAN is typically 20 to 30% too narrow, by our tests."], "caution": "Some of these results are doubtful; see the notes after them.", "values": {"static_permittivity": 11.6, "electronic_permittivity": 5.65, "ionic_permittivity": 5.95, "refractive_index": 2.38, "principal_refractive_indices": [2.218, 2.451, 2.451], "birefringence": 0.233, "reflectance_below_the_gap": 0.166, "electronic_polarisability_Å3_per_formula_unit": 14.6, "static_permittivity_tensor": [[12.8, 0, 0], [0, 12.8, 0], [0, 0, 9.12]], "electronic_permittivity_tensor": [[6.01, 0, 0], [0, 6.01, 0], [0, 0, 4.92]], "born_charges_e": [{"site": "Mg", "mean": 2.14, "tensor": [[1.84, 0.46, 0], [-0.46, 1.84, 0], [0, 0, 2.75]]}, {"site": "Zn", "mean": 2.21, "tensor": [[2.89, 0, 0], [0, 2.89, 0], [0, 0, 0.85]]}, {"site": "Mo", "mean": 3.65, "tensor": [[4.02, 0, 0], [0, 4.02, 0], [0, 0, 2.91]]}, {"site": "N", "mean": -2.54, "tensor": [[-2.65, -1.13, 1.05], [-1.13, -2.65, 1.05], [0.7, 0.7, -2.31]]}], "infrared_active_frequencies_cm-1": [165, 176, 263, 330, 369, 446, 465, 512, 690, 714], "permittivity_that_each_adds": [0.02, 0.92, 0.88, 0.46, 0.28, 0.08, 0.62, 0.64, 1.57, 0.47], "other_optical_frequencies_cm-1": [286, 484, 537, 579, 866], "highest_polar_longitudinal_frequency_cm-1": 835}, "structure": {"cell": {"a": 4.641, "c": 9.326}, "sites": [["Mg", "4d", 0, 0.5, 0.25], ["Zn", "2a", 0, 0, 0], ["Mo", "2b", 0, 0, 0.5], ["N", "8i", 0.2316, 0.2316, 0.3846]], "relaxed_in": "r²SCAN", "starting_structure": "a calculated one from the Alexandria database"}, "ground_state": {"method": "r²SCAN", "program": "dft", "energy_above_hull_meV_per_atom": 34, "magnetic_order": "none"}, "notes_on_the_results": {"notes": ["The k-mesh may be coarse for the vibrations. It wasn't refined further, since a small error in their forces would change the static permittivity by under 4%.", "Of the 5.95 that the ions add to the mean permittivity, 1.57 comes from the vibration at 690 cm⁻¹ (kinetic energy 83% N and 17% Mo), 0.92 from that at 176 cm⁻¹ (67% Zn, 17% Mg and 11% N) and 0.88 from that at 263 cm⁻¹ (43% Mg, 38% Mo and 16% N). The polar vibrations' mean frequency, weighted by what each adds and taken over inverse squares, is 318 cm⁻¹.", "The lowest optical vibration's kinetic energy is 72% Zn and 22% Mo, and the highest one's 100% N."]}, "run_times": {"this_property": ["r²SCAN DFPT Γ-point phonons, permittivity and Born charges with their ground state (8 atoms, 128 k-points, further k-points of its own for the field's response): 18 s on 16 vCPUs (Intel Xeon)."]}}